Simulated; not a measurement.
{"formula": "Ta5Mo4Cr", "space_group": "P4/mmm", "property": "electric field gradients and quadrupole couplings", "method": {"name": "r²SCAN", "program": "dft", "known_error": "In our tests on 74 crystals, none a known magnet or with a U, 83 quadrupole couplings lay typically 10% from the measured ones, but small ones can be far off, and in four salts with nearly degenerate d orbitals Fe's Mössbauer splittings were mostly 1.6 to 3 times too large."}, "notes": ["The gradients are for atoms at rest. Vzz is the tensor's principal value of largest size. A coupling is the size of eQVzz/h, for the isotope's tabulated quadrupole moment Q (Stone, IAEA, INDC(NDS)-0833, 2021). A site's number counts its element's sites in the structure's order.", "Spin–orbit coupling is left out, which can move the gradients at and beside Ta. In our tests it moved some heavy elements' by next to nothing, and Bi's in Bi₂Se₃ by over half.", "The gradients are those of the magnetic state, whose order, uneven filling of the orbitals or slight distortion can give a site a gradient or an asymmetry that the structure's symmetry forbids. Where it makes a site's atoms differ, the largest is given. An NQR line leaves out the hyperfine field of that order, which would split it.", "The remaining notes are on the crystal's structure and ground state.", "r²SCAN puts the magnetic metals Cr, Fe and Co too low in energy beside many of their compounds, so one that has been made can seem unstable, most of all where that element is among its competing phases.", "r²SCAN can give a metal moments that are too large, or that the real one lacks, and can choose the wrong order."], "caution": "Some of these results are doubtful; see the notes after them.", "values": {"sites": {"Ta1": {"Vzz_1e21_V_per_m2": null}, "Ta2": {"Vzz_1e21_V_per_m2": null}, "Ta3": {"Vzz_1e21_V_per_m2": null}, "Mo1": {"Vzz_1e21_V_per_m2": 0.4, "asymmetry": 0.0, "isotope": "95Mo", "quadrupole_coupling_size_MHz": 0.214, "highest_NQR_line_MHz": 0.064}, "Mo2": {"Vzz_1e21_V_per_m2": 0.13, "asymmetry": 0.0, "isotope": "95Mo", "quadrupole_coupling_size_MHz": 0.069, "highest_NQR_line_MHz": 0.021}, "Cr": {"Vzz_1e21_V_per_m2": -1.17, "asymmetry": 0.0, "Vzz_axis": "along c", "isotope": "53Cr", "quadrupole_coupling_size_MHz": 4.25, "highest_NQR_line_MHz": 2.13}}}, "structure": {"cell": {"a": 3.196, "c": 15.971}, "sites": [["Ta", "1a", 0, 0, 0], ["Ta", "2g", 0, 0, 0.2025], ["Ta", "2g", 0, 0, 0.4041], ["Mo", "2h", 0.5, 0.5, 0.1012], ["Mo", "2h", 0.5, 0.5, 0.3039], ["Cr", "1d", 0.5, 0.5, 0.5]], "relaxed_in": "r²SCAN", "starting_structure": "a calculated one from the Alexandria database"}, "ground_state": {"method": "r²SCAN", "program": "dft", "energy_above_hull_meV_per_atom": 41, "magnetic_order": "ferromagnetic"}, "notes_on_the_results": {"notes": ["In 10²¹ V/m², Vzz comes out as +1.09 (asymmetry 0.00) at Ta1, +0.6 (asymmetry 0.00) at Ta2 and −0.08 (asymmetry 0.00) at Ta3. That isn't given as a value, since it changes much with the k-points.", "By Löwdin's projections, Cr's d orbitals hold 5.21 electrons, and dxy + dx²−y² − (dxz + dyz)/2 − dz² is −0.03, with z along the axis of Vzz. These counts move charge from anions to cations, so they compare only between sites with like neighbours, and to about 0.03 electron. A positive imbalance makes Vzz more positive, but uneven p orbitals, which aren't counted, often outweigh it.", "At Mo1 and Mo2, a coarser mesh of k-points may change the gradient by up to a quarter, or by 0.04 × 10²¹ V/m² where it is small."]}, "run_times": {"this_property": ["r²SCAN single point with electric field gradients, 2 runs (10 atoms, spin-polarised): 25 s (1,176 k-points) and 46 s (2,592 k-points) on 16 vCPUs (AMD EPYC).", "r²SCAN single point (10 atoms, 512 k-points, spin-polarised): 98 s on 4 vCPUs (AMD EPYC).", "Together these used 25 vCPU-minutes."]}}